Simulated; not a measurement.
{"property": "how strain changes a hop's barrier", "host": "hcp Ti", "formula": "Ti", "defect": "Zn on a site of Ti paired with a vacancy of Ti", "symbol": "Zn_Ti–v_Ti", "method": "Plane-wave PAW DFT, in a supercell of 96 sites with 4×4×3 k-points, Methfessel–Paxton smearing of 0.2 eV and the defect's own symmetry, at 0 K and without vibrations, dispersion or spin–orbit coupling. The starts are the lowest form and the highest saddle of the lowest path for long-range travel that a search with elastic bands had found in r²SCAN, without strain and with an older build. That path keeps the vacancy within 4.2 Å of the guest. PBEsol relaxed the atoms to 0.005 eV/Å without strain, and to 0.01 at each strain of the series. The saddle, to twice those forces, came from a minimum-mode search on 2×2×2 k-points that tested its curvature and order once but not its ends, and was mostly followed by relaxations across that mode and our own Newton steps along it. r²SCAN and RPBE each moved the atoms again, without strain. Each method has its own lattice and elastic constants, and its cutoff's middle is 390 eV in PBEsol, 450 eV in r²SCAN and 390 eV in RPBE. Each relaxed cell was searched for lower electronic states of that symmetry. A strained one starts from the unstrained structure and magnetic order, so another form may come lower under strain. Dipoles come from the stress less the perfect supercell's, averaged over the defect's own symmetry.", "known_error": "This kind missed its check against measurements. The main methods missed five measured migration volumes, all small and four of them in metals, by 93% of their mean size on average, and one in its sign. PBEsol came within 15% on average of ten activation volumes of diffusion in Cu, Ag, Au and Al, but those are mostly the vacancy's formation. Five interstitials' anisotropies at rest in bcc metals came within 4% on average, though four were measured only as one range. No compound or saddle's anisotropy was checked. The k-mesh suits the barrier and the migration volume, in which its error mostly cancels, but is coarse for each state's own relaxation volume and dipole. ", "definitions": "Strain and stress are positive in tension. The conventional cell's a lies along x and its b in the plane of x and y, and tensors are listed as xx, yy, zz, yz, xz and xy. The elastic dipole is minus the formation energy's slope in the strain, with the atoms' chemical potentials fixed. The relaxation volume is that energy's slope in the pressure, where 1 Å³ is 6.24 meV/GPa. It's the crystal's change of volume at a fixed number of sites. An atom's listed neighbours are only its nearest, and may leave out bonds that are over about a tenth longer. So these volumes and the series leave out the new site that a vacancy's atom may take elsewhere, which its formation volume and enthalpy would include. The barrier is the saddle's energy over the lowest form's, which needn't lie beside it, and leaves out the defect's formation. The migration dipole is the saddle's less the mean over the lowest form's orientations, and a positive migration volume means that pressure raises the barrier. Under biaxial strain the crystal is a film on the named plane with a free face, and under uniaxial stress a bar along the named direction with free sides, both by linear elasticity. Slopes are for the printed orientation under each equivalent plane or direction. The series takes at each sign the one that lowers the energy most, as if the defect could turn, and does so for the form and the saddle separately, so it gives the easiest copy of this hop, which needn't be enough for long-range travel. The barrier's slopes hold only while a strain splits the lowest form's orientations by less than kT.", "notes": ["In this host the slopes under biaxial strain or uniaxial stress may depend on the k-mesh. In three of eight repeats on a finer k-mesh in non-cubic metals, a single defect's slope under biaxial strain or uniaxial stress moved by 12 to 17%, while its volume held.", "Another form lay within 0.15 eV of the lowest, and could fall below it under strain.", "Without strain, one such path runs only within one plane, or any equivalent one, and the search found none as low that spreads further."], "host_crystal": {"space_group": "P6_3/mmc", "a_b_c_Å": {"PBEsol": [2.901, 2.901, 4.589], "r²SCAN": [2.935, 2.935, 4.637], "RPBE": [2.967, 2.967, 4.695]}, "volume_per_atom_Å3": {"PBEsol": 16.72, "r²SCAN": 17.3, "RPBE": 17.89}, "bulk_modulus_GPa": {"PBEsol": 120, "r²SCAN": 118, "RPBE": 106}, "elastic_constants_in_PBEsol_GPa": {"C11": 178, "C12": 95, "C13": 82, "C33": 201, "C44": 41, "C66": 41}}, "lowest_form": {"structure_in_PBEsol": {"point_group_within_0.04_Å": "m", "in_words": "One Zn has 11 Ti at 2.79 to 2.90 Å, and lies on a site of Ti, which in the perfect crystal has 12 neighbours at a mean 2.87 Å. A site of Ti, which in the perfect crystal has 12 neighbours at a mean 2.87 Å, is empty, with 11 Ti at 2.76 to 2.96 Å and 1 Zn at 2.85 Å from its middle.", "nearest_atoms_Å": ["Zn -0.73 0.42 -1.14", "Ti 0.65 -2.05 -1.08", "Ti 2.10 0.46 -1.08", "Ti 0.73 -0.42 -3.36", "Ti 0.73 -2.09 3.39", "Ti 2.17 0.41 3.39", "Ti -0.62 2.05 1.13", "Ti -2.09 -0.49 1.13", "Ti -0.72 0.42 3.40", "Ti -0.71 2.08 -3.43", "Ti -2.15 -0.42 -3.43", "Ti -2.17 2.89 -1.13", "Ti -3.59 0.44 -1.13", "Ti 2.22 -2.91 1.14", "Ti 3.63 -0.47 1.14", "Ti 0.75 2.92 -1.18", "Ti -2.15 -2.11 -1.18", "Ti 2.19 2.15 1.17", "Ti -0.77 -2.97 1.17"]}, "change_in_the_cell's_moment_μB": {"PBEsol": 0.0, "r²SCAN": 0.8, "RPBE": 0.0}, "guest's_moment_μB": {"PBEsol": 0.0, "r²SCAN": 0.0, "RPBE": 0.0}, "elastic_dipole_eV": {"PBEsol": [-8.4, -6.8, -7.6, -0.1, 0.2, 1.4], "r²SCAN": [-7.8, -6.2, -6.4, -0.2, 0.3, 1.3], "RPBE": [-7.0, -5.5, -6.4, -0.1, 0.2, 1.3]}, "relaxation_volume_Å3": {"PBEsol": -10.2, "r²SCAN": -9.2, "RPBE": -9.6}}, "saddle": {"structure_in_PBEsol": {"point_group_within_0.04_Å": "mm2", "in_words": "One Zn lies between the sites, with 4 Ti at 2.56 to 2.77 Å. A site of Ti, which in the perfect crystal has 12 neighbours at a mean 2.87 Å, is empty, with 10 Ti at 2.75 to 2.97 Å and 1 Ti at 3.18 Å from its middle. A second has the same distances. The host's other largest moves are Ti by 0.32 Å.", "nearest_atoms_Å": ["Zn -0.15 -0.09 0.00", "Ti -2.37 -1.37 0.00", "Ti 0.93 0.54 2.40", "Ti 0.93 0.54 -2.40", "Ti 2.20 -2.02 2.23", "Ti 2.20 -2.02 -2.23", "Ti -0.65 2.92 2.23", "Ti -0.65 2.92 -2.23", "Ti -0.65 -2.01 2.20", "Ti -0.65 -2.01 -2.20", "Ti -2.06 0.45 2.20", "Ti -2.06 0.45 -2.20", "Ti 2.24 1.29 0.00", "Ti 3.64 -1.15 0.00", "Ti 0.83 3.73 0.00", "Ti -2.14 3.77 0.00", "Ti 2.20 -3.74 0.00", "Ti -3.53 1.35 0.00", "Ti -0.59 -3.73 0.00"]}, "elastic_dipole_eV": {"PBEsol": [-2.1, -7.7, -9.0, 0.0, 0.0, 4.8], "r²SCAN": [-1.5, -6.9, -9.8, 0.0, 0.0, 4.7], "RPBE": [-1.1, -6.1, -7.3, 0.0, 0.0, 4.4]}, "relaxation_volume_Å3": {"PBEsol": -8.3, "r²SCAN": -8.4, "RPBE": -7.3}}, "hop": {"largest_moves_between_its_ends": "Zn by (-1.5, 2.6, 0.0) Å", "barrier_eV": {"PBEsol": 0.79, "r²SCAN": 0.91, "RPBE": 0.72}, "migration_dipole_eV": {"PBEsol": [5.4, -0.1, -1.4, 0.0, 0.0, 4.8], "r²SCAN": [5.5, 0.0, -3.5, 0.0, 0.0, 4.7], "RPBE": [5.2, 0.2, -1.0, 0.0, 0.0, 4.4]}, "migration_volume_Å3": {"PBEsol": 1.9, "r²SCAN": 0.9, "RPBE": 2.3}, "slopes_of_the_barrier": {"meV_per_%_of_biaxial_strain": {"(0 0 1)": {"PBEsol": -65, "r²SCAN": -82, "RPBE": -61}}, "meV_per_%_of_strain_under_uniaxial_stress": {"[1 0 0], [1 1 0]": {"PBEsol": -58, "r²SCAN": -63, "RPBE": -54}, "[0 1 0]": {"PBEsol": 60, "r²SCAN": 49, "RPBE": 51}}}, "classical_rates_with_an_assumed_prefactor_of_1e13_per_s": {"at_400_°C": {"log10_of_hops_per_s": {"PBEsol": 7.1, "r²SCAN": 6.2, "RPBE": 7.6}, "factor_at_1_GPa_of_pressure": {"PBEsol": 0.82, "r²SCAN": 0.91, "RPBE": 0.78}, "range_of_the_methods_in_decades": 1.4}}}, "agreement_of_the_methods": "Each of the defect's volumes and slopes has 3 methods. Of the 6 that aren't close to zero, they agree on every sign, and their range is a median 16% of the largest size.", "series_in_PBEsol": {"hydrostatic_pressure": {"volume_change_%": [-1.5, 0.0, 1.5], "pressure_GPa": [1.85, 0.0, -1.74], "lowest_form": {"mean_distance_from_Zn_to_its_11_nearest_Ti_Å": [2.821, 2.838, 2.855], "mean_distance_from_an_empty_site_of_Ti_to_its_neighbours_Å": [2.822, 2.842, 2.863]}, "saddle": {"mean_distance_from_Zn_to_its_4_nearest_Ti_Å": [2.671, 2.684, 2.698], "mean_distance_from_an_empty_site_of_Ti_to_its_neighbours_less_any_that_has_left_its_site_Å": [2.858, 2.876, 2.895]}, "barrier_eV": [0.809, 0.789, 0.767]}, "biaxial_strain_on_(0 0 1)": {"strain_%": [-2.0, -1.0, 0.0, 1.0, 2.0], "stress_GPa": [-4.26, -2.1, 0.0, 2.02, 3.93], "volume_change_per_unit_strain": 1.18, "lowest_form": {"mean_distance_from_Zn_to_its_11_nearest_Ti_Å": [2.812, 2.826, 2.838, 2.85, 2.86], "mean_distance_from_an_empty_site_of_Ti_to_its_neighbours_Å": [2.819, 2.831, 2.842, 2.853, 2.863]}, "saddle": {"mean_distance_from_Zn_to_its_4_nearest_Ti_Å": [2.663, 2.672, 2.684, 2.698, 2.716], "mean_distance_from_an_empty_site_of_Ti_to_its_neighbours_less_any_that_has_left_its_site_Å": [2.857, 2.867, 2.876, 2.885, 2.893]}, "barrier_eV": [0.906, 0.85, 0.789, 0.72, 0.641]}, "uniaxial_stress_along_[1 0 0]_unless_another_is_named": {"strain_%": [-1.0, 0.0, 1.0], "stress_GPa": [-1.24, 0.0, 1.11], "volume_change_per_unit_strain": 0.34, "lowest_form": {"direction": ["[1 0 0]", null, "[1 1 0]"], "mean_distance_from_Zn_to_its_11_nearest_Ti_Å": [2.834, 2.838, 2.841], "mean_distance_from_an_empty_site_of_Ti_to_its_neighbours_Å": [2.839, 2.842, 2.845]}, "saddle": {"direction": ["[0 1 0]", null, "[1 0 0]"], "mean_distance_from_Zn_to_its_4_nearest_Ti_Å": [2.698, 2.684, 2.697], "mean_distance_from_an_empty_site_of_Ti_to_its_neighbours_less_any_that_has_left_its_site_Å": [2.876, 2.876, 2.88]}, "barrier_eV": [0.741, 0.789, 0.754]}}, "run_times": ["PBEsol relaxation and search for lower states of the perfect supercell, in the DFT code (96 atoms): 50 s on 32 vCPUs (AMD EPYC).", "PBEsol relaxation and search for lower states, in the DFT code (95 atoms): 386 s on 32 vCPUs (Intel Xeon).", "PBEsol relaxations and searches for lower states under strain of the perfect supercell, in the DFT code, 5 runs (96 atoms): 106 to 193 s each on 32 vCPUs (AMD EPYC).", "PBEsol relaxations and searches for lower states under strain, in the DFT code, 3 runs (95 atoms): 1,013 to 1,919 s each on 32 vCPUs (AMD EPYC, Intel Xeon).", "PBEsol saddle search, in the DFT code (95 atoms): 547 s on 32 vCPUs (Intel Xeon).", "PBEsol saddle search and search for lower states, in the DFT code (95 atoms): 559 s on 32 vCPUs (Intel Xeon).", "PBEsol saddle searches and searches for lower states under strain, in the DFT code, 3 runs (95 atoms): 868 to 1,912 s each on 32 vCPUs (Intel Xeon).", "r²SCAN relaxation and search for lower states of the perfect supercell, in the DFT code (96 atoms): 77 s on 32 vCPUs (AMD EPYC).", "r²SCAN relaxation and search for lower states, in the DFT code (95 atoms): 5,887 s on 32 vCPUs (Intel Xeon).", "r²SCAN saddle search and search for lower states, in the DFT code (95 atoms): 1,768 s on 32 vCPUs (Intel Xeon).", "RPBE relaxation and search for lower states of the perfect supercell, in the DFT code (96 atoms): 51 s on 32 vCPUs (AMD EPYC).", "RPBE relaxation and search for lower states, in the DFT code (95 atoms): 509 s on 32 vCPUs (Intel Xeon).", "RPBE saddle search and search for lower states, in the DFT code (95 atoms): 275 s on 32 vCPUs (AMD EPYC)."]}